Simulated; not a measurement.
{"material": "amorphous SiO₂/largely crystalline HfO₂ with an oxide layer of 75% Sm and 25% P", "family": "dipole layers between amorphous silica and largely crystalline hafnia", "design": {"dopant": "Sm", "codopant": "P", "share": 25}, "added_cations_1e14_per_cm2": {"P": 1.81, "Sm": 5.44}, "method": "Learned potentials made this structure. NEP89 quenched the two films, and PET-MAD relaxed them, and then, with every mass set to 25 u, melted the middle of the stack at 5000 K, held it at 3200 K for 4.5 ps, cooled it to 1400 K in 9 ps and then to 100 K, and relaxed it. r²SCAN in our DFT code at 500 eV (PAW, Γ point, dipole correction) then relaxed it for up to 12 steps, towards 0.12 eV/Å. Atoms tagged 0 stayed where the potentials put them, and those tagged 2 moved as one body. The undoped stacks' and crystalline oxides' values were calculated beforehand in our DFT code, with the same PAW files. A threshold shift is the vacuum step of a blank, which is the same stack with a layer of HfO₂, less this stack's. The learned potential is poor for open 4f shells, so it melted Y in place of Sm, and only the DFT relaxation tells the two apart. There Sm is trivalent, with its 4f electrons held in the core, so their levels are left out of the gap. In trials with P alone, no chain of bonds joined the silica to the hafnia in 3 of 16 cells. The shift of such a cell is that of two separate faces with the oxide between them, and not of a bonded gate stack.", "check_against_measurements": "This method missed its check: for six elements, differences between mean shifts were 0.32 V off, where 0.25 was allowed and predicting no change gives 0.44. That supports a large change's direction, and not its size. The other quantities are unchecked. No measured shift was compared for P. No measured shift was compared for Sm.", "limits": "There is no silicon channel, gate metal or fixed charge, and the layer was put at the interface by hand. The potentials have no explicit long-range electrostatics. PET-MAD's energies favour large dipoles more than r²SCAN's do, so it probably exaggerates differences between layers. The slab's free faces can set its gap. The melt's height is fixed by an assumed volume for each oxide, which the added thickness mostly repeats.", "note": "This is one small glass. Its step scatters from glass to glass by 0.6 to 1.2 V, depending on the layer, so only the mean of many is a prediction. A state's shares are as our DFT code divides it among the atoms, and another division would give other shares.", "caution": "Some of these results are doubtful; see the notes after them.", "zero_of_the_shifts": "The blank only adds HfO₂ to HfO₂, which should shift nothing, yet its vacuum step lies 0.26 ± 0.05 V from that of the stack with no layer, for an unknown cause. So the zero of these shifts is unsure by about that much, and those from the blank were mostly more negative than the measured ones.", "threshold_shift_of_all_cells_V": {"mean": -0.531, "standard_error": 0.08, "cells": 126, "mean_from_the_stack_with_no_layer": -0.278}, "r2SCAN": {"vacuum_step_hafnia_less_silica_eV": 0.11, "slab_gap_eV": 3.56, "highest_filled_state_shares": {"O": 0.94, "Si": 0.0, "Hf": 0.06, "P": 0.0, "Sm": 0.0}, "lowest_empty_state_shares": {"O": 0.6, "Si": 0.4, "Hf": 0.0, "P": 0.0, "Sm": 0.0}, "threshold_shift_V": -1.698, "largest_force_left_eV_per_angstrom": 0.281, "dopants": {"P": {"effective_coordination_number": 3.96, "oxygen_bond_angstrom": 1.538, "share_of_its_oxygens_on_Si": 0.0, "share_of_its_oxygens_on_Hf": 0.5}, "Sm": {"effective_coordination_number": 5.62, "oxygen_bond_angstrom": 2.323, "share_of_its_oxygens_on_Si": 0.33, "share_of_its_oxygens_on_Hf": 0.5}}, "Si_O_Si_bridges": 43, "oxygens_on_one_Si": 9, "O_O_bonds": 0}, "structure_from_the_learned_potentials": {"cell_angstrom": [10.5, 10.5, 30.0], "elements": "O Si O O Si O O O O O O O Si Si O O Si Si O O Si O O O O O O Si Si O Si Si O Si Si Si O Si O O O Si Si O O O O O Si Si O O Si Si O O O O O O Si O O O O Si O O O O Si O O O O Hf O O Hf O O O O O O O Hf O O O O O O Hf O O O O Hf O O O Hf Hf O O Hf Hf O O O O O O O O Hf O Hf O Hf Hf O Hf O Hf O Hf O Hf Hf O Hf O O Hf O Hf Hf O O Hf O Hf P O P O O Sm O O Sm O O Sm Sm O O O O O O Sm O Sm", "tags": "1110101000100111000001001001111110110001010111110001001000010100101100101222221122111122212121221122121111222111111212221222212121112121222112111111111111111111111111", "positions_angstrom": [[4.055, 5.586, 12.604], [8.329, 8.093, 11.102], [1.08, 2.262, 11.515], [10.174, 3.996, 5.425], [5.371, 1.709, 11.824], [6.128, 1.006, 5.903], [4.989, 4.794, 10.301], [4.032, 7.667, 8.527], [0.287, 7.834, 7.741], [8.171, 8.088, 8.091], [5.421, 1.643, 10.191], [9.475, 1.37, 5.817], [5.433, 10.312, 6.798], [3.603, 4.448, 9.688], [9.62, 8.442, 10.101], [7.727, 9.558, 11.524], [9.619, 8.668, 8.491], [2.504, 10.096, 7.059], [2.319, 4.42, 5.804], [2.261, 8.677, 6.257], [0.765, 8.012, 6.197], [4.459, 0.555, 12.446], [1.303, 0.606, 6.686], [10.314, 9.224, 5.586], [3.761, 9.532, 15.8], [5.412, 8.695, 6.48], [7.575, 3.194, 5.727], [1.547, 8.674, 11.958], [4.334, 9.45, 12.388], [6.77, 4.834, 12.3], [4.523, 8.293, 15.082], [0.494, 0.978, 12.342], [10.235, 4.036, 9.981], [4.936, 7.294, 7.222], [5.218, 4.68, 12.034], [0.834, 3.821, 11.163], [6.409, 2.52, 8.03], [6.594, 1.3, 9.091], [6.242, 6.45, 7.67], [2.294, 4.274, 10.489], [8.523, 5.543, 8.649], [8.027, 0.647, 11.498], [10.264, 0.127, 6.47], [7.962, 1.121, 9.915], [0.465, 4.789, 12.357], [0.825, 0.929, 13.898], [7.237, 7.19, 10.227], [2.854, 9.05, 12.83], [9.132, 2.937, 6.134], [0.816, 5.0, 6.058], [6.099, 10.469, 8.28], [2.096, 8.021, 10.524], [6.217, 2.586, 6.404], [9.75, 4.507, 8.523], [8.766, 7.316, 12.416], [9.269, 3.171, 7.738], [0.504, 5.069, 7.656], [4.152, 6.164, 6.346], [0.719, 6.55, 5.493], [4.42, 9.098, 10.751], [3.755, 4.588, 6.577], [0.836, 7.677, 12.992], [2.544, 9.824, 8.651], [3.454, 4.271, 8.14], [0.844, 10.089, 11.58], [7.463, 6.754, 8.662], [7.266, 1.661, 16.697], [5.2, 8.772, 13.606], [3.888, 0.28, 6.657], [4.923, 3.544, 6.078], [3.292, 8.681, 9.616], [9.679, 10.195, 7.933], [7.969, 6.254, 14.777], [2.717, 2.459, 22.555], [10.491, 2.451, 22.749], [4.121, 7.7, 23.045], [2.749, 0.702, 24.506], [8.001, 0.703, 24.506], [7.988, 2.502, 20.461], [3.629, 6.987, 15.028], [10.485, 5.947, 22.754], [7.995, 4.202, 24.52], [0.084, 5.916, 14.945], [3.927, 4.337, 20.847], [3.877, 6.06, 18.891], [6.387, 6.12, 18.644], [9.368, 4.198, 23.045], [2.745, 4.199, 24.515], [0.31, 0.696, 24.564], [9.017, 7.834, 20.8], [2.708, 5.945, 22.558], [1.352, 7.547, 20.245], [7.958, 5.945, 22.559], [2.534, 5.965, 20.474], [7.968, 2.461, 22.559], [10.491, 9.446, 22.746], [3.996, 0.345, 20.793], [1.207, 0.432, 20.73], [1.458, 2.45, 24.137], [7.998, 7.698, 24.51], [6.225, 9.452, 18.744], [5.556, 7.705, 24.575], [2.216, 10.026, 17.02], [7.727, 9.492, 20.415], [1.699, 4.098, 15.023], [9.155, 4.346, 20.85], [4.121, 4.202, 23.044], [6.71, 2.453, 24.142], [5.237, 9.45, 22.753], [9.78, 2.386, 19.319], [9.682, 3.586, 14.666], [3.885, 7.704, 20.926], [6.63, 1.102, 20.025], [9.115, 5.998, 18.816], [0.555, 0.869, 17.146], [0.306, 7.699, 24.57], [5.068, 7.73, 19.273], [5.561, 0.702, 24.567], [9.373, 7.696, 23.042], [5.554, 4.202, 24.573], [4.786, 0.547, 19.052], [4.127, 0.704, 23.041], [2.746, 7.698, 24.512], [6.705, 5.951, 24.145], [5.242, 2.454, 22.752], [5.146, 4.473, 19.339], [5.234, 5.953, 22.758], [2.401, 9.371, 20.464], [2.715, 9.449, 22.556], [7.852, 6.083, 20.422], [7.108, 6.362, 16.45], [6.636, 4.282, 20.598], [1.457, 9.446, 24.137], [1.231, 9.486, 18.725], [7.967, 9.449, 22.557], [10.127, 4.282, 18.883], [0.303, 4.197, 24.571], [9.378, 0.698, 23.039], [6.708, 9.45, 24.139], [1.351, 4.758, 19.505], [3.29, 1.021, 17.886], [1.454, 5.946, 24.141], [3.699, 9.161, 18.731], [10.488, 0.556, 19.241], [6.835, 2.985, 17.336], [0.774, 8.509, 16.389], [0.272, 4.443, 15.382], [6.892, 1.453, 12.325], [7.812, 3.418, 18.443], [10.313, 7.853, 18.352], [9.369, 1.132, 12.208], [6.671, 4.209, 16.424], [2.278, 5.943, 13.752], [8.946, 9.706, 18.721], [4.77, 3.114, 12.28], [8.726, 5.216, 13.051], [9.9, 1.37, 15.382], [8.815, 10.007, 15.208], [10.479, 4.264, 16.89], [5.449, 2.781, 18.122], [5.886, 7.964, 16.085], [9.001, 0.628, 20.913], [8.473, 7.732, 16.898], [9.806, 8.037, 14.759], [6.54, 7.746, 20.649], [7.455, 9.696, 16.808]]}, "structure_after_r2SCAN": {"cell_angstrom": [10.5, 10.5, 30.0], "elements": "O Si O O Si O O O O O O O Si Si O O Si Si O O Si O O O O O O Si Si O Si Si O Si Si Si O Si O O O Si Si O O O O O Si Si O O Si Si O O O O O O Si O O O O Si O O O O Si O O O O Hf O O Hf O O O O O O O Hf O O O O O O Hf O O O O Hf O O O Hf Hf O O Hf Hf O O O O O O O O Hf O Hf O Hf Hf O Hf O Hf O Hf O Hf Hf O Hf O O Hf O Hf Hf O O Hf O Hf P O P O O Sm O O Sm O O Sm Sm O O O O O O Sm O Sm", "tags": "1110101000100111000001001001111110110001010111110001001000010100101100101222221122111122212121221122121111222111111212221222212121112121222112111111111111111111111111", "positions_angstrom": [[4.108, 5.637, 12.502], [8.252, 8.185, 11.053], [1.087, 2.255, 11.433], [10.174, 3.996, 5.425], [5.361, 1.705, 11.822], [6.128, 1.006, 5.903], [5.017, 4.76, 10.241], [4.032, 7.667, 8.527], [0.287, 7.834, 7.741], [8.171, 8.088, 8.091], [5.418, 1.595, 10.191], [9.475, 1.37, 5.817], [5.433, 10.312, 6.798], [3.612, 4.44, 9.677], [9.591, 8.471, 10.099], [7.602, 9.649, 11.365], [9.619, 8.668, 8.491], [2.504, 10.096, 7.059], [2.319, 4.42, 5.804], [2.261, 8.677, 6.257], [0.765, 8.012, 6.197], [4.47, 0.539, 12.45], [1.303, 0.606, 6.686], [10.314, 9.224, 5.586], [3.715, 9.644, 15.652], [5.412, 8.695, 6.48], [7.575, 3.194, 5.727], [1.525, 8.658, 11.841], [4.309, 9.439, 12.359], [6.771, 4.741, 12.172], [4.45, 8.339, 15.046], [0.539, 0.94, 12.219], [10.219, 4.031, 9.974], [4.936, 7.294, 7.222], [5.215, 4.656, 11.966], [0.849, 3.818, 11.122], [6.409, 2.52, 8.03], [6.594, 1.3, 9.091], [6.242, 6.45, 7.67], [2.302, 4.263, 10.46], [8.523, 5.543, 8.649], [8.015, 0.709, 11.452], [10.264, 0.127, 6.47], [7.986, 1.22, 9.882], [0.506, 4.814, 12.286], [0.893, 0.837, 13.764], [7.21, 7.202, 10.212], [2.82, 9.01, 12.751], [9.132, 2.937, 6.134], [0.816, 5.0, 6.058], [6.099, 10.469, 8.28], [2.103, 7.965, 10.447], [6.217, 2.586, 6.404], [9.75, 4.507, 8.523], [8.652, 7.513, 12.42], [9.269, 3.171, 7.738], [0.504, 5.069, 7.656], [4.152, 6.164, 6.346], [0.719, 6.55, 5.493], [4.411, 9.112, 10.72], [3.755, 4.588, 6.577], [0.751, 7.679, 12.819], [2.544, 9.824, 8.651], [3.454, 4.271, 8.14], [0.905, 10.096, 11.396], [7.463, 6.754, 8.662], [6.838, 1.847, 16.364], [5.165, 8.74, 13.558], [3.888, 0.28, 6.657], [4.923, 3.544, 6.078], [3.296, 8.677, 9.596], [9.679, 10.195, 7.933], [7.94, 6.3, 14.753], [2.382, 2.749, 22.242], [10.157, 2.74, 22.437], [3.787, 7.99, 22.732], [2.415, 0.992, 24.193], [7.666, 0.992, 24.194], [7.724, 2.73, 20.178], [3.556, 7.037, 15.048], [10.15, 6.237, 22.442], [7.66, 4.491, 24.208], [0.072, 5.982, 14.932], [3.491, 4.64, 20.509], [3.488, 6.363, 18.573], [5.976, 6.345, 18.426], [9.034, 4.487, 22.733], [2.411, 4.489, 24.203], [-0.024, 0.986, 24.252], [8.7, 8.013, 20.378], [2.374, 6.235, 22.245], [1.056, 7.98, 20.228], [7.624, 6.235, 22.247], [2.196, 6.36, 20.172], [7.633, 2.751, 22.247], [10.157, 9.735, 22.434], [3.72, 0.68, 20.487], [0.91, 0.757, 20.451], [1.124, 2.74, 23.825], [7.663, 7.988, 24.198], [5.927, 9.725, 18.487], [5.222, 7.995, 24.262], [2.072, 10.215, 16.788], [7.417, 9.781, 20.081], [1.611, 4.074, 14.914], [8.799, 4.691, 20.51], [3.787, 4.491, 22.732], [6.375, 2.743, 23.83], [4.903, 9.74, 22.441], [9.685, 2.713, 19.236], [9.618, 3.719, 14.4], [3.591, 7.972, 20.603], [6.368, 1.334, 19.761], [8.466, 6.074, 18.231], [0.354, 1.086, 16.929], [-0.028, 7.988, 24.257], [4.755, 8.003, 18.939], [5.226, 0.991, 24.255], [9.038, 7.986, 22.73], [5.22, 4.491, 24.261], [4.537, 0.845, 18.753], [3.792, 0.993, 22.729], [2.411, 7.988, 24.2], [6.37, 6.24, 23.833], [4.908, 2.744, 22.44], [4.733, 4.732, 19.02], [4.9, 6.243, 22.446], [2.126, 9.746, 20.192], [2.381, 9.739, 22.244], [7.431, 6.327, 20.113], [7.141, 6.506, 16.466], [6.269, 4.492, 20.223], [1.123, 9.736, 23.825], [0.974, 9.751, 18.478], [7.633, 9.738, 22.245], [9.74, 4.545, 18.567], [-0.031, 4.487, 24.259], [9.044, 0.988, 22.727], [6.373, 9.74, 23.827], [0.72, 5.715, 18.967], [3.078, 1.311, 17.545], [1.119, 6.235, 23.829], [3.404, 9.456, 18.422], [10.221, 0.835, 18.93], [6.546, 3.154, 17.077], [0.711, 8.721, 16.172], [0.197, 4.483, 15.239], [6.902, 1.512, 12.309], [7.645, 3.397, 18.132], [10.143, 7.967, 18.25], [9.399, 1.088, 12.147], [6.452, 4.43, 16.257], [2.251, 5.992, 13.667], [8.658, 10.014, 18.45], [4.719, 3.106, 12.239], [8.699, 5.311, 12.928], [9.786, 1.509, 15.088], [8.579, 10.198, 14.828], [10.29, 4.136, 16.681], [5.183, 3.009, 17.899], [5.77, 8.029, 16.058], [8.703, 0.895, 20.622], [8.392, 8.058, 16.644], [9.652, 8.188, 14.61], [6.211, 8.023, 20.346], [7.153, 9.937, 16.467]]}, "notes_on_the_results": {"known_limit": "Where our DFT code holds a lanthanide's 4f shell in the core, it uses pslibrary's PAW files with an added f projector. That projector was set by agreement with VASP, so a repeat in VASP isn't wholly independent. "}, "run_times": ["melt and quench of 2 cells with the learned potential PET-MAD, 64 runs (166 atoms): 2,978 to 6,451 s each on 4 vCPUs (AMD EPYC, Intel Xeon).", "r²SCAN relaxation in our DFT code, 128 runs (166 atoms): 169 to 1,270 s each on 16 vCPUs (AMD EPYC, Intel Xeon).", "HSE06 single point in our DFT code, 3 runs (166 atoms): 434 to 578 s each on 16 vCPUs (AMD EPYC)."]}